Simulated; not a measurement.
{"formula": "Ag3ZrF7", "space_group": "Cm", "property": "refractive index and optical absorption", "method": {"name": "r²SCAN by independent particles, moved to HSE06's gap, without excitons, local fields, phonons or spin–orbit coupling", "program": "dft", "known_error": "In our tests on 54 crystals with direct gaps over 1.2 eV, it missed the refractive index measured below the gap by 3% on average, while Abbe numbers were about a quarter too high, and absorption near the edge was often only half the measured."}, "notes": ["The onsets share the error of HSE06's gap. In our tests on nine compounds of Cu with an early transition metal, HSE06 was usually too wide, by 0.3 eV on average, and in two such oxides of Ag it was within 0.25.", "The remaining notes are on the crystal's structure and ground state.", "r²SCAN puts Cu's and Ag's filled d levels too high, so such a compound's gap is typically 1 to 2 eV too narrow, and can close."], "caution": "Some of these results are doubtful; see the notes after them.", "structure": {"cell": {"a": 7.73, "b": 7.612, "c": 6.272, "beta": 119.99}, "sites": [["Ag", "2a", 0, 0, 0], ["Ag", "4b", 0.0103, 0.214, 0.6062], ["Zr", "2a", 0.5563, 0, 0.1073], ["F", "2a", 0.3392, 0, 0.2043], ["F", "2a", 0.6304, 0, 0.8292], ["F", "2a", 0.8697, 0, 0.2804], ["F", "4b", 0.1453, 0.2884, 0.338], ["F", "4b", 0.3651, 0.1892, 0.8626]], "relaxed_in": "r²SCAN", "starting_structure": "a calculated one from the Alexandria database"}, "values": {"refractive_index_at_long_wavelengths": 1.69, "electronic_permittivity": 2.84, "refractive_index_at_589_nm": 1.71, "refractive_index_at_589_nm_by_polarisation": {"perpendicular to the bc plane": 1.68, "along b": 1.72, "along c": 1.74}, "birefringence_at_long_wavelengths": 0.051, "birefringence_at_589_nm": 0.061, "abbe_number": 34, "onset_of_direct_absorption_at_1_per_μm_eV": 3.92, "onset_above_band_gap_eV": 0.36, "onset_of_direct_absorption_at_10_per_μm_eV": 4.72, "direct_absorption_at_589_nm_per_μm": 0, "efficiency_of_an_ideal_solar_cell_0.5_μm_thick_by_direct_absorption_percent": 0.3}, "ground_state": {"method": "r²SCAN", "program": "dft", "energy_above_hull_meV_per_atom": 15, "magnetic_order": "none"}, "notes_on_the_results": {"notes": ["Every transition is moved up by 1.43 eV, which makes the least direct gap 3.56 eV, as in HSE06. That is also its band gap.", "The transition across r²SCAN's least direct gap, at Γ, is weak: its Kane energy 2|p|²/m is 0.03 eV, as a mean over polarisations. The first transition at that point whose mean Kane energy is 1 eV or more lies 2.94 eV higher.", "Direct absorption that is under 1 per μm, but can still matter in a thick piece, begins at the least direct gap of 3.56 eV.", "Some polarisation reaches 1 per μm at 3.76 eV, and at 4.12 eV all of them do, a spread of 0.35 eV. The first polarisation lies at 20° from c and the last nearly perpendicular to the bc plane, 76° apart.", "Up to 11 eV, the mean ε₂, smoothed, has peaks of 1.0 at 5.0 eV, 1.7 at 8.1 eV and 2.9 at 10.4 eV.", "Spin–orbit coupling, which is left out, narrows the least direct gap by 0.06 eV, and may move the onsets by as much."]}, "run_times": {"this_property": ["HSE06 single point with band energies (11 atoms, 60 k-points, bands at 7 k-points): 34 s on 16 vCPUs (AMD EPYC).", "r²SCAN single point with independent-particle optics, 2 runs (11 atoms, 100 k-points): 23 s (1 k-point for the optics, 22 empty bands) and 3.6 min (40 empty bands) on 4 vCPUs (AMD EPYC).", "Together these used 25 vCPU-minutes."]}}